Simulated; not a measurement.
{"formula": "MgAu6Zn12", "space_group": "R-3", "property": "plasma frequency and Fermi velocity", "method": {"name": "r²SCAN", "program": "The DFT code and BoltzTraP2 26.3.1", "known_error": "In our tests on 28 metals, its plasma frequencies missed the measured ones by 13% in the median and were mostly too high, most of all in the magnets Fe and FeSn, at 1.7 and 2.6 times the measured."}, "notes": ["BoltzTraP2 interpolated the bands from 8120 irreducible k-points. The sums over the Fermi surface are at 300 K, without spin–orbit coupling. The plasma frequency is Drude's, unscreened. All electrons are taken to have one mean free path λ, which isn't calculated. Correlations that make electrons heavier are left out."], "values": {"plasma_frequency_eV": 5.57, "rms_fermi_velocity_1e5_m_per_s": 8.87, "resistivity_times_mean_free_path_1e-16_ohm_m2": 14.9, "lowest_plasma_frequency_eV": 5.27, "highest_plasma_frequency_eV": 6.13, "resistivity_times_mean_free_path_along_best_axis_1e-16_ohm_m2": 12.7, "resistivity_times_mean_free_path_along_worst_axis_1e-16_ohm_m2": 16.4}, "structure": {"cell": {"a": 9.376, "c": 11.88}, "sites": [["Mg", "3a", 0, 0, 0], ["Au", "18f", 0.0188, 0.4224, 0.7179], ["Zn", "18f", 0.0551, 0.8422, 0.4143], ["Zn", "18f", 0.0619, 0.1826, 0.7982]], "relaxed_in": "r²SCAN", "starting_structure": "a calculated one from the Alexandria database"}, "ground_state": {"method": "r²SCAN", "program": "dft", "energy_above_hull_meV_per_atom": 46, "magnetic_order": "none"}, "notes_on_the_results": {"notes": ["The plasma frequency is 5.27 eV in the ab plane and 6.13 along c, with a root mean square of 5.57. On their own k-mesh, these sums have 0.24 states per eV and atom at the Fermi level.", "The resistivity times λ is 16.4 × 10⁻¹⁶ Ω m² in the ab plane and 12.7 along c, with a harmonic mean of 14.9."]}, "run_times": {"this_property": ["r²SCAN single point with band energies, 22 runs (19 atoms, 175 k-points): from 17 s (bands at 46 k-points) to 3.0 min (bands at 902 k-points) on 16 vCPUs, summing to 39 min.", "BoltzTraP2, band interpolation and Boltzmann transport, 5 runs (19 atoms, 10 bands): from 8 s (120 irreducible k-points) to 51 s (2,682 irreducible k-points) on 4 vCPUs (AMD EPYC), summing to 1.7 min.", "BoltzTraP2, band interpolation and Boltzmann transport (19 atoms, 10 bands, 8,120 irreducible k-points): 3.3 min on 32 vCPUs (Intel Xeon).", "Together these used 12 vCPU-hours."]}}